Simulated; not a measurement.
{"material": "P4₂/mnm MoO₂(100) on P4/mmm MnPt(101)", "family": "joints between two conductors", "design": {"substrate": "MnPt", "film": "MoO2 P4_2/mnm", "fit": 1}, "method": "One abrupt interface between two stoichiometric slabs in vacuum, at 0 K, with the film strained to the substrate. Indices are on the axes of each space group's standard setting. Each crystal was relaxed beforehand in r²SCAN+rVV10 in VASP. The learned potential PET-MAD ranked its faces and endings, and with D3 chose the arrangement, and but for magnetic metals and some other magnets set the film's thinning and inner displacements and each slab's far face, which DFT holds as they are. r²SCAN+rVV10 in our DFT code (PAW, 480 eV, dipole correction) relaxed up to 6 Å on each side of the interface, and the same atoms of each slab alone, for up to three pairs of endings. The values are those of the pair with the highest work of separation less the cost of its two cuts, which is the potential's less what the bare slabs gain in DFT.", "check_against_measurements": {"summary": "The works were compared with published values for 30 pairs. The 6 pairs of solid elements, whose values rest on estimated surface energies, were 0.27 J/m² off (root mean square), but the 24 of a metal on a carbide, nitride or boride, mostly measured as liquid drops and then raised by 28% (the median by which the solid metals' calculated surface energies exceed their liquids' measured surface tensions), were 1.3 J/m² too high on average, and their differences hardly beat predicting none (1.15 against 1.26 J/m²). The work functions of 41 faces, nearly all of elements, were 0.31 eV off, and 0.11 eV too low on average. Works between other compounds, and the distance, are unchecked. About a fifth of the library was added after this comparison: most of its magnets, ordered alloys and semimetals, every crystal of over 24 atoms, and those with Pr, Nd or a noble gas.", "properties": {"work of separation": {"bar": "missed, with an error in a change of 1.18 J/m², against a bar of 0.45 and 1.44 for predicting no change", "least_change_taken_as_resolved": "1.45 J/m²"}, "contact potential": {"bar": "missed, with an error in a change of 0.41 eV, against a bar of 0.30 and 0.82 for predicting no change", "least_change_taken_as_resolved": "0.45 eV"}}}, "warnings": ["r²SCAN often makes a magnetic metal's moments too large, as it may MnPt's.", "MoO₂ is taken to have no magnetic order, and so has no spin here, whether or not r²SCAN would give it a moment.", "Nothing tests how far the two crystals would react in time, or whether this interface could be grown. Other faces, endings or oxygen contents can give very different values."], "substrate": {"formula": "MnPt", "space_group": "P4/mmm", "lattice_lengths_A": [2.826, 2.826, 3.649], "face": "(101)", "cells_in_the_ending": 1, "outer_planes_before_relaxing": "Mn₂Pt₂, Mn₂Pt₂ at 2.2 Å", "on_the_relaxed_bare_face": "each element's outermost atom lies at a depth of 0.0 Å for Mn and 0.1 Å for Pt", "bare_work_function_eV": 5.01}, "film": {"formula": "MoO2", "space_group": "P4_2/mnm", "lattice_lengths_A": [4.912, 4.912, 2.706], "face": "(100)", "cells_in_the_ending": 1, "outer_planes_before_relaxing": "O, Mo at 1.1 Å, O at 2.1 Å, O at 2.5 Å", "on_the_relaxed_bare_face": "each element's outermost atom lies at a depth of 0.0 Å for O and 1.3 Å for Mo", "note": "The lattice lengths are the unstrained crystal's, and the bare levels the strained film's.", "bare_work_function_eV": 6.25}, "fit": "2 cells of MoO₂(100) on 1 of MnPt(101), with [01-1] along [1-1-1], in 26.1 Å² and 54 atoms; the film is strained by +1.8% and −3.6% in the plane and +1.2% along its normal", "values": {"work_of_separation_J_per_m2": 1.49, "shortest_distance_across_A": 1.95, "contact_potential_eV": 1.24}, "standard_errors": {}, "definitions": {"work_of_separation_J_per_m2": "The energy to part the interface into two relaxed slabs, with the film still strained.", "shortest_distance_across_A": "The shortest distance between an atom of the substrate and one of the film.", "contact_potential_eV": "The film's work function less the substrate's, on the bare faces that join."}, "search": ["the learned potential PET-MAD, with D3's dispersion, relaxed 32 placings, and has a work of separation of 1.98 J/m² for this one", "MnPt ends, before relaxing and in one cell of its face, in Mn₂Pt₂, Mn₂Pt₂ at 2.2 Å", "MoO₂ ends, before relaxing and in one cell of its face, in O, Mo at 1.1 Å, O at 2.1 Å, O at 2.5 Å", "MnPt's (101) is (111) on the fcc-like axes that are often used for it", "the potential has no spin, and was given V in place of Mn", "in the search, magnetic MnPt kept its bulk's structure throughout"], "other_endings": [], "bonding": "shortest distance across 1.95 Å (O–Mn, the film's atom first); contacts within 1.17 times their covalent radii and 0.7 Å of both atoms' shortest: O–Mn 7.7 per nm² at 1.95–2.21 Å, O–Pt 3.8 per nm² at 2.09 Å, Mo–Pt 3.8 per nm² at 3.30 Å", "magnetism": ["bulk MnPt is antiferromagnetic, with 4.0 µB on Mn, which came lowest from 6 collinear starts in VASP's r²SCAN before it was relaxed, by 72 meV for each magnetic atom; longer and non-collinear orders weren't tried, and the real crystal's may differ", "in our DFT code's spheres, which differ from VASP's, its magnetic atoms nearest the interface have 3.3 to 3.9 µB on Mn, against 4.2 µB on Mn at the bare face; inside the slab they have 4.0 µB on Mn", "MnPt's cells are counted as magnetic ones, and its slab's moments needn't cancel", "with spins started as in the bulk, the joined cell has −0.3 µB, and its parts 0.0"], "moments_of_the_structures_atoms_bohr_magnetons": [4.18, 0.0, -4.18, -0.0, 4.05, -0.0, -4.05, -0.0, 4.02, 0.0, -4.02, -0.0, 4.03, 0.0, -4.01, 0.01, 4.01, 0.04, -3.87, 0.01, 3.3, 0.06, -3.94, 0.04, -0.01, -0.01, 0.0, -0.0, -0.6, -0.0, 0.0, -0.5, 0.0, 0.01, 0.03, 0.01, 0.01, 0.06, 0.03, 0.01, 0.01, -0.0, -0.0, 0.62, -0.0, -0.01, 0.55, 0.01, 0.0, -0.02, -0.0, -0.0, -0.25, -0.03], "structure": {"cell_A": [[5.411, 0.0, 0.0], [2.46, 4.82, 0.0], [0.0, 0.0, 38.4]], "symbols": "Mn Pt Mn Pt Mn Pt Mn Pt Mn Pt Mn Pt Mn Pt Mn Pt Mn Pt Mn Pt Mn Pt Mn Pt O Mo O O Mo O O Mo O O Mo O O Mo O O Mo O O Mo O O Mo O O Mo O O Mo O", "substrate_atoms": 24, "positions_from_the_learned_potential_A": [[4.43, 2.71, 6.87], [3.2, 0.3, 6.87], [0.49, 0.3, 6.87], [1.72, 2.71, 6.87], [1.97, 1.21, 9.1], [3.2, 3.62, 9.1], [5.91, 3.62, 9.1], [4.68, 1.21, 9.1], [7.38, 4.52, 11.34], [6.15, 2.11, 11.34], [3.45, 2.11, 11.34], [4.68, 4.52, 11.34], [4.92, 3.01, 13.57], [3.69, 0.6, 13.57], [0.98, 0.6, 13.57], [2.22, 3.01, 13.57], [2.46, 1.51, 15.8], [3.69, 3.92, 15.8], [6.4, 3.92, 15.8], [5.17, 1.51, 15.8], [0.0, 0.0, 18.04], [6.64, 2.41, 18.04], [3.94, 2.41, 18.04], [2.71, 0.0, 18.04], [5.14, 0.19, 31.53], [5.94, 1.3, 30.2], [2.18, 1.95, 29.35], [4.81, 1.98, 28.9], [3.25, 1.28, 27.75], [2.9, 2.99, 26.75], [4.39, 0.59, 26.38], [5.95, 1.3, 25.31], [2.13, 2.0, 24.3], [4.86, 1.94, 23.88], [3.26, 1.44, 22.84], [2.8, 3.14, 21.88], [4.32, 0.69, 21.34], [0.58, 1.14, 20.38], [2.4, 1.98, 19.72], [6.37, 2.6, 31.53], [7.17, 3.71, 30.2], [3.41, 4.36, 29.35], [6.04, 4.39, 28.9], [4.48, 3.68, 27.75], [1.67, 0.58, 26.75], [5.62, 3.0, 26.38], [7.18, 3.71, 25.31], [3.37, 4.35, 24.31], [6.02, 4.41, 23.81], [4.44, 3.58, 22.82], [1.71, 0.53, 21.88], [5.59, 2.95, 21.25], [7.17, 3.84, 20.33], [3.59, 4.1, 19.42]], "relaxed_positions_A": [[4.43, 2.71, 6.87], [3.2, 0.3, 6.87], [0.49, 0.3, 6.87], [1.72, 2.71, 6.87], [1.97, 1.21, 9.1], [3.2, 3.62, 9.1], [5.91, 3.62, 9.1], [4.68, 1.21, 9.1], [7.38, 4.52, 11.34], [6.15, 2.11, 11.34], [3.45, 2.11, 11.34], [4.68, 4.52, 11.34], [4.92, 3.01, 13.57], [3.68, 0.6, 13.57], [0.97, 0.61, 13.58], [2.22, 3.02, 13.55], [2.44, 1.51, 15.78], [3.66, 3.89, 15.8], [6.4, 3.89, 15.78], [5.13, 1.51, 15.82], [0.02, -0.01, 18.0], [6.55, 2.35, 18.01], [3.88, 2.45, 18.3], [2.83, 0.01, 17.88], [4.94, 0.13, 31.71], [5.75, 1.24, 30.38], [1.99, 1.9, 29.54], [4.62, 1.92, 29.08], [3.06, 1.22, 27.94], [2.71, 2.93, 26.94], [4.2, 0.53, 26.57], [5.76, 1.24, 25.49], [1.94, 1.94, 24.49], [4.68, 1.9, 24.05], [3.07, 1.4, 23.02], [2.57, 3.09, 22.05], [4.08, 0.65, 21.5], [0.39, 1.07, 20.63], [2.05, 1.95, 19.84], [6.18, 2.54, 31.71], [6.98, 3.65, 30.38], [3.22, 4.31, 29.54], [5.85, 4.33, 29.08], [4.29, 3.63, 27.94], [1.48, 0.52, 26.94], [5.43, 2.94, 26.57], [6.99, 3.65, 25.49], [3.17, 4.29, 24.48], [5.82, 4.36, 23.98], [4.25, 3.52, 22.99], [1.48, 0.51, 22.1], [5.38, 2.92, 21.42], [7.02, 3.82, 20.51], [3.39, 4.17, 19.6]], "largest_force_eV_per_A": 0.073}, "run_times": ["structure search with the learned potential PET-MAD and D3 (54 atoms): 137 s on 16 vCPUs (AMD EPYC).", "r²SCAN+rVV10 relaxation of a slab in our DFT code, 3 runs (24 to 54 atoms): 103 to 1,176 s each on 16 vCPUs (AMD EPYC, Intel Xeon).", "r²SCAN+rVV10 single point of a slab in our DFT code, 3 runs (24 to 54 atoms): 21 to 561 s each on 16 vCPUs (AMD EPYC, Intel Xeon)."]}